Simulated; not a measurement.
{"formula": "HfZr2NiAg2Al3", "space_group": "Amm2", "property": "electric field gradients and quadrupole couplings", "method": {"name": "r²SCAN", "program": "our DFT code", "known_error": "In our tests on 74 crystals, 83 quadrupole couplings of various elements lay typically 10% from the measured ones, and within 25% four times in five, though small ones can be far off."}, "notes": ["The gradients are for atoms at rest. Vzz is the tensor's principal value of largest size. A coupling is the size of eQVzz/h, for the isotope's tabulated quadrupole moment Q (Stone, IAEA, INDC(NDS)-0833, 2021). A site's number counts its element's sites in the structure's order.", "Spin–orbit coupling is left out, which can move the gradients at and beside Hf. In our tests it moved some heavy elements' by next to nothing, and Bi's in Bi₂Se₃ by over half.", "The gradient at Ni is less sure than the known error says. In our repeats of gradients over 0.3 × 10²¹ V/m² that passed our other checks, our DFT code's and VASP's sizes differed by over a quarter at 17 of 48 sites of Ni and 12 of 44 of Ir, against 4% of all others."], "caution": "Some of these results are doubtful; see the notes after them.", "structure": {"cell": {"a": 4.087, "b": 11.522, "c": 6.729}, "sites": [["Hf", "2a", 0, 0, 0], ["Zr", "4d", 0, 0.1975, 0.41], ["Ni", "2a", 0, 0, 0.6129], ["Ag", "4e", 0.5, 0.1644, 0.1067], ["Al", "2b", 0.5, 0, 0.375], ["Al", "4e", 0.5, 0.1181, 0.725]], "relaxed_in": "r²SCAN", "starting_structure": "a calculated one from the Open Quantum Materials Database"}, "values": {"sites": {"Hf": {"Vzz_1e21_V_per_m2": -12.8, "asymmetry": 0.37, "isotope": "177Hf", "quadrupole_coupling_size_MHz": 1041, "highest_NQR_line_MHz": 220}, "Zr": {"Vzz_1e21_V_per_m2": -5.22, "asymmetry": 0.7, "isotope": "91Zr", "quadrupole_coupling_size_MHz": 22.2, "highest_NQR_line_MHz": 6.18}, "Ni": {"Vzz_1e21_V_per_m2": -2.75, "asymmetry": 0.13, "isotope": "61Ni", "quadrupole_coupling_size_MHz": 10.8, "highest_NQR_line_MHz": 5.41}, "Ag": {"Vzz_1e21_V_per_m2": -8.35, "asymmetry": 0.21}, "Al1": {"Vzz_1e21_V_per_m2": 1.04, "asymmetry": 0.54, "Vzz_axis": "along c", "isotope": "27Al", "quadrupole_coupling_size_MHz": 3.68, "highest_NQR_line_MHz": 1.05}, "Al2": {"Vzz_1e21_V_per_m2": 0.96, "asymmetry": 0.12, "Vzz_axis": "at 53° to its shortest bond (to Ni)", "isotope": "27Al", "quadrupole_coupling_size_MHz": 3.4, "highest_NQR_line_MHz": 1.02}}}, "ground_state": {"method": "r²SCAN", "program": "our DFT code", "energy_above_hull_meV_per_atom": 70, "magnetic_order": "none"}, "notes_on_the_results": {"notes": ["By Löwdin's projections, Al1's p orbital along the axis of Vzz holds 0.81 electrons, and the two across it 0.93 each on average; Al2's p orbital along the axis of Vzz holds 0.80 electrons, and the two across it 0.93 each on average. These counts move charge from anions to cations, so they compare only between sites with like neighbours, and to about 0.03 electron. In our tests an imbalance of under 0.2 electron followed the gradient poorly.", "At Hf, Zr, Ni and Ag, a coarser mesh of k-points may change the gradient by up to a quarter, or by 0.04 × 10²¹ V/m² where it is small."]}, "run_times": {"this_property": ["Our DFT code, r²SCAN single point with electric field gradients, 2 runs (9 atoms): 22 s (1,152 k-points) and 38 s (2,448 k-points) on 16 vCPUs (AMD EPYC).", "Our DFT code, r²SCAN single point (9 atoms, 540 k-points): 63 s on 4 vCPUs (Intel Xeon).", "Together these used 20 vCPU-minutes."]}}